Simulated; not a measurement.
{"formula": "NiFeTa4O12", "space_group": "Cmmm", "property": "magnetic ground state among collinear orders", "method": {"name": "r²SCAN+U (U = 2.4 eV on Ni and 2.5 eV on Fe)", "program": "dft", "known_error": "On oxides and halides with a U in our tests, it told rightly whether a magnet has a net moment or is an antiferromagnet in 158 of 184, missed measured ordered moments by 0.3 μB on average, and gave an order to 10 of 11 that really have none. Its competing phases and elements may have used one too. Put on one zero, their energies agreed within 0.13 meV per atom in nine of ten, but about one magnetic run in fifty ended in another state."}, "notes": ["The moments are spins alone, and a site's is that within a sphere whose radius is about 0.4 of its atom's shortest bond.", "A label such as O4 counts that element's sites, in the structure's order.", "The values with spin–orbit coupling rest on a further run, with no atom moved and the spins started along c. All the others leave it out.", "In our tests on oxides, the gap in r²SCAN with a U missed measured ones by 0.5 eV on average, and was about as often too wide as too narrow."], "caution": "Some of these results are doubtful; see the notes after them.", "values": {"magnetic_order": "antiferromagnetic", "kind_of_order_is_decided_in_this_method": true, "net_moment_μB_per_formula_unit": 0.0, "site_moments_μB": {"Ni": [1.72, -1.72], "Fe": [3.47, -3.47], "O4": [0.03, -0.03]}, "with_spin_orbit": {"sizes_of_spin_moments_μB": {"Ni": 1.72, "Fe": 3.47}}, "without_it_on_the_same_k_points": {"sizes_of_spin_moments_μB": {"Ni": 1.72, "Fe": 3.47}}, "list_of_orders": [{"order": "the ground state's order (spins opposed in half of the Ni–Ni pairs at 4.75 Å and half of the Fe–Ni pairs at 5.68 Å)", "energy_meV_per_magnetic_atom": -3.0}, {"order": "parallel spins", "energy_meV_per_magnetic_atom": 0}, {"order": "spins opposed in none of the Ni–Ni pairs at 4.75 Å and half of the Fe–Ni pairs at 5.68 Å", "energy_meV_per_magnetic_atom": 0.6}, {"order": "spins opposed in all of the Ni–Ni pairs at 4.75 Å and half of the Fe–Ni pairs at 5.68 Å", "energy_meV_per_magnetic_atom": 0.7}, {"order": "Fe opposed to Ni (spins opposed in none of the Ni–Ni pairs at 4.75 Å and all of the Fe–Ni pairs at 5.68 Å)", "energy_meV_per_magnetic_atom": 1.3}]}, "structure": {"cell": {"a": 6.704, "b": 6.733, "c": 9.158}, "sites": [["Ni", "2a", 0, 0, 0], ["Fe", "2c", 0.5, 0, 0.5], ["Ta", "4k", 0, 0, 0.3296], ["Ta", "4l", 0, 0.5, 0.1676], ["O", "4h", 0.189, 0, 0.5], ["O", "4i", 0, 0.3107, 0], ["O", "8n", 0, 0.2935, 0.32], ["O", "8o", 0.2033, 0, 0.1745]], "relaxed_in": "r²SCAN+U (U = 2.4 eV on Ni and 2.5 eV on Fe)", "starting_structure": "a guess, made by putting other elements into another crystal's structure, and relaxing or resizing it with learned potentials"}, "ground_state": {"method": "r²SCAN+U", "program": "dft", "energy_above_hull_meV_per_atom": 1}, "notes_on_the_results": {"notes": ["By their coarse meshes of k-points, the list's energies can be several meV off.", "Spins are opposed in half of the Fe–Fe pairs at 4.75 Å and in half of the Ni–Ni pairs at 4.75 Å. The spins form (110) layers 2.4 Å apart, two up and two down.", "This is the lowest state found from eight collinear starts. The list's distances and energies, per Ni or Fe atom, are from rougher runs with fewer k-points, on the structure relaxed from parallel spins. With the full k-points, and relaxed only where that promised a gain, this state lies 2.9 meV per Ni or Fe atom below parallel spins. Relaxing this order promised next to no gain, so its structure is the one to which the parallel start relaxed. The list leaves out the state without moments, which lies at +2241.", "The electrons with a U may settle in several states, and this is the lowest that a search found in this cell."]}}